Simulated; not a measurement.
{"formula": "Ag10Si4O13", "space_group": "P-1", "property": "point defect", "of": {"defect": "Ag vacancy", "site": ["Ag", "2i", 0.2131, 0.1654, 0.5626]}, "method": {"name": "r²SCAN supercell at one k-point, searched from several starting structures in PBEsol, corrected for its size, and set against HSE06's band edges", "program": "VASP 6.6.1, with our DFT code for the band edges and the permittivity, and pydefect 0.10.1 for the correction", "known_error": "This sort of defect wasn't checked systematically, but donors' levels deeper than 0.1 eV were 0.4 eV from measured ones on average, and anion vacancies' 0.6 eV, and localised holes were up to 0.8 eV too deep; formation energies were 0.5 eV off for Schottky and Frenkel pairs, nearly all in halides, and a like calculation of neutral oxygen vacancies was 0.8 eV off."}, "notes": ["Only the nearest neighbours are listed, so longer bonds may be left out.", "The remaining notes are on the crystal's structure and ground state.", "r²SCAN puts Cu's and Ag's filled d levels too high, so such a compound's gap is typically 0.8 to 1.5 eV too narrow, and can close."], "caution": "Some of these results are doubtful; see the notes after them.", "structure": {"cell": {"a": 7.996, "b": 9.211, "c": 11.367, "alpha": 112.49, "beta": 98.25, "gamma": 101.56}, "sites": [["Ag", "2i", 0.0114, 0.1968, 0.076], ["Ag", "2i", 0.1231, 0.5983, 0.1341], ["Ag", "2i", 0.1678, 0.7192, 0.4202], ["Ag", "2i", 0.1539, 0.4058, 0.4205], ["Ag", "2i", 0.2131, 0.1654, 0.5626], ["Ag", "2i", 0.3208, 0.3695, 0.9295], ["Ag", "2i", 0.3049, 0.0693, 0.0606], ["Ag", "2i", 0.3836, 0.7673, 0.0431], ["Ag", "2i", 0.4269, 0.8691, 0.3282], ["Ag", "2i", 0.4297, 0.267, 0.4076], ["Si", "2i", 0.0716, 0.966, 0.2499], ["Si", "2i", 0.2159, 0.577, 0.7451], ["Si", "2i", 0.2637, 0.9106, 0.7344], ["Si", "2i", 0.4464, 0.5118, 0.2511], ["O", "2i", 0.0158, 0.791, 0.1226], ["O", "2i", 0.1093, -0.005, 0.7082], ["O", "2i", 0.1154, 0.4093, 0.6166], ["O", "2i", 0.1572, 0.7287, 0.7216], ["O", "2i", 0.1691, 0.5797, 0.8793], ["O", "2i", 0.1768, 0.1185, 0.2231], ["O", "2i", 0.1893, 0.9588, 0.376], ["O", "2i", 0.2745, 0.4215, 0.1271], ["O", "2i", 0.3675, 0.8872, 0.6208], ["O", "2i", 0.3894, 0.5578, 0.3892], ["O", "2i", 0.3914, 0.0143, 0.8809], ["O", "2i", 0.4311, 0.6176, 0.7606], ["O", "2i", 0.4318, 0.3268, 0.7556]], "relaxed_in": "r²SCAN", "starting_structure": "a measured one from the Crystallography Open Database"}, "values": {"host_band_gap_eV": 1.63, "stable_charges": [0, -1], "further_charges_may_be_stable": true, "transition_levels": [{"charges": "0/-1", "above_valence_band_eV": 0.82, "below_conduction_band_eV": 0.81, "kind": "hole localised at the defect"}], "formation_energy_with_fermi_level_at_valence_band_top_eV": {"0": 0.63, "-1": 1.45}, "formation_energy_with_fermi_level_in_mid_gap_eV": 0.63, "growth_for_these_energies": {"chemical_potentials_from_elements_at_0_K_eV": {"Ag": -0.03}, "in_equilibrium_with": ["the phases into which the crystal would decompose, in its place", "solid SiO₂ from the Materials Project", "solid Ag₄SiO₄ from the Materials Project", "solid Ag₃O from the Materials Project"]}, "unpaired_electrons": {"0": 1, "-1": 0}, "capture_of_a_carrier": {"charge_before": 0, "captures": "electron", "zero_phonon_line_eV": 0.81, "relaxation_energy_eV": 0.53, "mean_phonon_energy_meV": 53, "huang_rhys_factor": null, "classical_barrier_to_nonradiative_capture_eV": 0.04, "emission_peak_if_radiative_eV": null, "emission_width_at_300_K_eV": null}}, "ground_state": {"method": "r²SCAN", "program": "our DFT code", "energy_above_hull_meV_per_atom": 23, "magnetic_order": "none"}, "notes_on_the_results": {"notes": ["Charges from +1 to −1 were calculated, in a supercell of 108 atoms whose images lie 10.9 Å apart. There, at one mean-value k-point, away from Γ, VASP relaxed 16 defect structures with PBEsol, and then, with r²SCAN, the best at each charge that the defect held. A relaxation stops, often at its first step in the second functional, once it is predicted to gain under 4 meV more in the first or 8 meV in the second, and that gain is counted. One that runs out of steps may have up to 50 meV left. The size correction (after Kumagai and Oba) uses a static permittivity of 9.8 to 15.2 by axis. Of three sites it is on the one that is lowest at a charge of −1, by 0.28 and 0.62 eV in PBEsol. Its other charges were started only there, and on another site its levels may differ. Of the ten sites that Ag has, only three were calculated.", "Aligned by the mean electrostatic potential, HSE06's valence-band top lies 0.77 eV below r²SCAN's, and its conduction-band bottom 0.21 eV above r²SCAN's, whose gap is 0.65 eV with the supercell's settings. Unless it is said below, a deep level stays put while those edges move, so its depth changes by that edge's shift.", "At the level (0/−1) the hole is localised on and around one Ag (one with 3 O neighbours). Its energy is taken from the orbital that it empties, in the distorted cell with that orbital filled, since r²SCAN would spread it out, and moves with the valence-band top from r²SCAN to HSE06. It isn't known whether the defect can turn positive, since no starting structure put a second hole into the first one's distortion.", "At a charge of −1, one Ag atom nearby moves 2.3 Å, to lie between two empty sites, and then has 2 O at 2.13 to 2.16 Å. At a charge of 0 the defect has the localised hole. 44% of its orbital is on one Ag, with 20% on another Ag nearby. The first Ag's 3 bonds to O, of 2.14 to 2.42 Å, shorten by between 0.06 and 0.14 Å.", "By these energies the crystal can't form from O₂ at 1000 K and 1 bar (−1.10 eV for O), so, of the growths that its competing phases allow, the one that needs the least of that gas is taken, whether or not it is the best. These energies put the crystal 23 meV per atom above its competing phases of other formulas, which is within the functional's error, so it is taken as level with them, which narrows the chemical potentials' range or fixes them.", "At a charge of 0 the defect can capture an electron from the conduction-band bottom, which frees 0.81 eV. The atoms then move, by 4.8 amu^½ Å in mass-weighted distance, and give 0.53 eV to phonons, so the emission peaks at 0.28 eV. Of that relaxation, 0.20 eV is the correction for the cell's size, mostly for the ions' polarisation beyond it. The motion and its forces are only those within the cell. By the forces that set off that motion, the phonons' mean energy is 53 meV, and so the Huang–Rhys factor is 10.0. That makes the band 0.40 eV wide at half its height in the cold, and 0.45 eV at 300 K. The two states' parabolas cross 0.04 eV up, which is the classical barrier to capture without light. Any error in HSE06's gap passes into these energies. Stiff modes rule the phonons' mean energy, and far softer ones the atoms' motion, so that Huang–Rhys factor can't be trusted. By these energies so much of what the capture frees goes to phonons that it would hardly give light, so its peak and width are only for information. In our tests in GaN, this method's emission peaks were 0.15 to 0.9 eV too low.", "By this method a hole also traps itself in the perfect crystal, by 0.35 eV, so no more than the rest of its depth binds it to the defect.", "With the Fermi level less than 0.18 eV below the conduction-band bottom its energy is below zero, so it would form until it had pushed the Fermi level back.", "The remaining notes are on the crystal's structure and ground state.", "The crystal's relaxation moved far from the starting structure."]}, "run_times": {"this_property": ["Our DFT code, r²SCAN single point (54 atoms, 18 k-points): 15 s on 16 vCPUs (AMD EPYC).", "Our DFT code, HSE06 single point with band energies (54 atoms, 12 k-points, bands at 1 k-point): 7.5 min on 32 vCPUs (AMD EPYC).", "Our DFT code, r²SCAN single point with band energies (54 atoms, 36 k-points, bands at 4 k-points): 28 s on 16 vCPUs (AMD EPYC).", "Our DFT code, r²SCAN DFPT Γ-point phonons, permittivity and Born charges with their ground state (54 atoms, 60 k-points, further k-points of its own for the field's response): 61 min on 16 vCPUs (AMD EPYC).", "pydefect, finite-size charge corrections, 21 runs: 2 to 3 s each on 4 vCPUs (Intel Xeon), summing to 44 s.", "Its runs, timed or not, include those on the perfect crystal, and any on an element, but not those behind its hull of competing phases."]}}